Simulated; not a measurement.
{"formula": "SnSbO4", "space_group": "Cmmm", "property": "relaxed structure and formation energy", "method": {"name": "r²SCAN", "program": "our DFT code", "known_error": "On oxides and halides in our tests, it missed measured formation enthalpies by 0.07 eV per atom and volumes by 1% on average. Its competing phases and elements may have used any of our builds. Put on one zero, their energies agreed within 0.13 meV per atom in nine of ten, but about one magnetic run in fifty ended in another state."}, "notes": ["A learned potential took the relaxation's first steps, and DFT finished it. No distortion of lower symmetry was looked for, except any that an order of spins or orbitals brings, so the crystal may be unstable against one.", "The values with spin–orbit coupling rest on a further run, with no atom moved. All the others leave it out. In our tests on six compounds, our DFT code and VASP differed by 0.01 eV per atom on average in the coupling's effect on the formation energy.", "The hull is built from a list of measured and predicted phases of these elements, in the same method. Most of those were relaxed by a learned potential and then loosely by DFT, which in a few left the potential's cell as it was.", "A label such as Sb1 counts that element's sites, in the structure's order."], "caution": "Some of these results are doubtful; see the notes after them.", "values": {"formation_energy_eV_per_atom": -1.566, "energy_above_hull_meV_per_atom": 118, "cohesive_energy_eV_per_atom": 4.43, "band_gap_eV": 0.61, "gap_is_direct": false, "least_direct_gap_eV": 1.47, "density_g_per_cm3": 6.6, "volume_Å3_per_atom": 12.76, "magnetic_order": "none", "formation_energy_with_spin_orbit_eV_per_atom": -1.554, "band_gap_with_spin_orbit_eV": 0.61, "least_direct_gap_with_spin_orbit_eV": 1.47, "dimensions_of_bonding": 3, "is_polar": false, "nearest_neighbours_Å": {"Sb–O": 1.98, "Sn–O": 2.07}, "neighbours": {"Sn": "6 O (2 at 2.07, 2 at 2.08 and 2 at 2.13 Å) [SnO₆ octahedron, angles 74 to 103°]", "Sb1": "6 O (4 at 1.98 and 2 at 2.06 Å) [SbO₆ octahedron, angles 84 to 96°]", "Sb2": "6 O (2 at 2.18 and 4 at 2.25 Å) [SbO₆ octahedron, angles 72 to 108°]", "O1": "1 Sb at 2.06 Å and 2 Sn at 2.13 Å", "O2": "2 Sn at 2.08 Å and 1 Sb at 2.18 Å", "O3": "2 Sb at 1.98 and 2.25 Å and 1 Sn at 2.07 Å"}, "shortest_distances_of_other_pairs_Å": {"Sn–Sn": 3.25, "Sb–Sb": 3.3, "Sn–Sb": 3.76}, "lowest_mixture_of_other_formulas": [{"formula": "SbO2", "space_group": "C2/c", "share_of_atoms": 0.5, "formation_energy_eV_per_atom": -1.499, "structure_is_from": "the Materials Project"}, {"formula": "SnO2", "space_group": "P4_2/mnm", "share_of_atoms": 0.5, "formation_energy_eV_per_atom": -1.869, "structure_is_from": "the Materials Project"}], "energy_above_that_mixture_meV_per_atom": 118}, "structure": {"cell": {"a": 6.772, "b": 6.862, "c": 6.591}, "sites": [["Sn", "4k", 0, 0, 0.2468], ["Sb", "2b", 0.5, 0, 0], ["Sb", "2c", 0.5, 0, 0.5], ["O", "4i", 0, 0.2002, 0], ["O", "4j", 0, 0.1817, 0.5], ["O", "8o", 0.3045, 0, 0.2235]], "relaxed_in": "r²SCAN", "before_relaxation": {"source": "a calculated one from the Alexandria database", "space_group": "Cmmm", "cell": {"a": 6.879, "b": 6.947, "c": 6.656}, "sites": [["Sn", "4k", 0, 0, 0.2472], ["Sb", "2b", 0.5, 0, 0], ["Sb", "2c", 0.5, 0, 0.5], ["O", "4i", 0, 0.1994, 0], ["O", "4j", 0, 0.1834, 0.5], ["O", "8o", 0.3062, 0, 0.2272]]}}, "notes_on_the_results": {"notes": ["With a gap as narrow as this crystal's, r²SCAN can put the wrong valley lowest, as it does in Ge.", "Through its 6 O, Sn shares edges with 2 Sn, and corners with 8 Sb. Through its 6 O, each Sb shares edges with 2 Sb, and corners with 8 Sn.", "The formation energy is relative to grey Sn, rhombohedral Sb and O₂ molecules.", "Another structure of this formula, one from the Materials Project in space group Cmmm too, with much the same sites, lies 38 meV per atom above the crystal.", "No moments survive from a start with parallel spins.", "The band gap is indirect, from the zone-boundary point k = (0.5, 0.5, 0.5) to the zone-boundary point k = (0, 0, 0.5). The least direct gap lies at a point near k = (0, 0.36, 0.5). Here k is in the reciprocal axes of the conventional cell.", "At its size, the gap in r²SCAN is typically 20 to 40% too narrow, by our tests, and can be under half the real one."]}, "run_times": {"relaxation_and_ground_state": ["The learned potential PET-MAD, first guess at the structure, which DFT may not use (12 atoms): 15 s on 4 vCPUs (AMD EPYC).", "Our DFT code, r²SCAN single point, 3 runs (12 atoms): from 8 s (72 k-points) to 11 s (256 k-points) on 4 vCPUs (AMD EPYC), summing to 28 s.", "Our DFT code, r²SCAN relaxation (12 atoms, 108 k-points, 7 steps): 16 s on 4 vCPUs (AMD EPYC).", "Our DFT code, r²SCAN single point with band energies (12 atoms, 150 k-points, bands at 145 k-points): 7 s on 16 vCPUs (AMD EPYC).", "Our DFT code, r²SCAN single point with band energies, 3 runs (12 atoms, 150 k-points): from 10 s (bands at 10 k-points) to 14 s (bands at 63 k-points) on 4 vCPUs (AMD EPYC), summing to 36 s.", "Our DFT code, r²SCAN+SOC single point with band energies (12 atoms, 72 k-points, bands at 12 k-points): 8 s on 16 vCPUs (AMD EPYC).", "Together these used 10 vCPU-minutes."]}}